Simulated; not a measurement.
{"formula": "YAu6Ga", "space_group": "C2/m", "property": "relaxed structure and formation energy", "method": {"name": "r²SCAN", "program": "dft", "known_error": "On alloys and other crystals with few anions or none in our tests, it missed measured formation enthalpies by 0.05 eV per atom and volumes by 1.5% on average. Its competing phases and elements may have used any of our builds. Put on one zero, their energies agreed within 0.13 meV per atom in nine of ten, but about one magnetic run in fifty ended in another state."}, "notes": ["A learned potential took the relaxation's first steps, and DFT finished it. No distortion of lower symmetry was looked for, except any that an order of spins or orbitals brings, so the crystal may be unstable against one.", "The values with spin–orbit coupling rest on a further run, with no atom moved. All the others leave it out.", "The hull is built from a list of measured and predicted phases of these elements, in the same method. Most of those were relaxed by a learned potential and then loosely by DFT, which in a few left the potential's cell as it was.", "In our tests the cohesive energies of 22 transition metals missed by 0.4 eV per atom on average, and a compound carries its elements' errors in proportion.", "The states at the Fermi level are averaged over about 0.1 eV.", "A label such as Au1 counts that element's sites, in the structure's order.", "The formation energy is relative to hcp Y (ferromagnetic in r²SCAN, unlike the real metal; the moments lower that metal by about 40 meV per Y atom), fcc Au and α-Ga.", "Our list of phases has no other structure of this formula, so none was compared."], "values": {"formation_energy_eV_per_atom": -0.393, "energy_above_hull_meV_per_atom": 54, "cohesive_energy_eV_per_atom": 3.83, "band_gap_eV": 0.0, "states_at_fermi_level_per_eV_per_atom": 0.28, "unenhanced_sommerfeld_coefficient_mJ_per_K2_per_mol_of_atoms": 0.66, "density_g_per_cm3": 15.05, "volume_Å3_per_atom": 18.48, "magnetic_order": "none", "formation_energy_with_spin_orbit_eV_per_atom": -0.397, "band_gap_with_spin_orbit_eV": 0.0, "states_at_fermi_level_with_spin_orbit_per_eV_per_atom": 0.29, "dimensions_of_bonding": 3, "is_polar": false, "nearest_neighbours_Å": {"Au–Ga": 2.59, "Au–Au": 2.81, "Y–Au": 2.89}, "neighbours": {"Y": "12 Au at 2.89 to 3.09 Å [cuboctahedron]", "Au1": "3 Ga (1 at 2.59 and 2 at 3.26 Å), 8 Au at 2.81 to 3.09 Å and 1 Y at 2.89 Å", "Au2": "8 Au at 2.95 to 3.09 Å, 1 Ga at 2.97 Å and 3 Y (1 at 3.00 and 2 at 3.02 Å) [cuboctahedron]", "Au3": "2 Ga at 2.79 Å, 8 Au at 2.87 to 3.09 Å and 2 Y at 3.09 Å", "Ga": "12 Au at 2.59 to 3.26 Å [distorted cuboctahedron]"}, "shortest_distances_of_other_pairs_Å": {"Y–Ga": 3.92}, "lowest_mixture_of_other_formulas": [{"formula": "YAu4", "space_group": "I4/m", "share_of_atoms": 0.469, "formation_energy_eV_per_atom": -0.62, "structure_is_by_analogy": true}, {"formula": "Au3Ga2", "space_group": "Pnma", "share_of_atoms": 0.312, "formation_energy_eV_per_atom": -0.187, "structure_is_from": "Alexandria"}, {"formula": "YAu6", "space_group": "P4_2/ncm", "share_of_atoms": 0.219, "formation_energy_eV_per_atom": -0.448, "structure_is_by_analogy": true}], "energy_above_that_mixture_meV_per_atom": 54}, "structure": {"cell": {"a": 9.372, "b": 4.36, "c": 7.831, "beta": 112.47}, "sites": [["Y", "2a", 0, 0, 0], ["Au", "4i", 0.2207, 0, 0.3784], ["Au", "4i", 0.2602, 0, 0.8654], ["Au", "4i", 0.4798, 0, 0.2692], ["Ga", "2c", 0, 0, 0.5]], "relaxed_in": "r²SCAN", "before_relaxation": {"source": "a calculated one from the Alexandria database", "space_group": "C2/m", "cell": {"a": 9.513, "b": 4.363, "c": 7.987, "beta": 113.35}, "sites": [["Y", "2a", 0, 0, 0], ["Au", "4i", 0.2261, 0, 0.378], ["Au", "4i", 0.2577, 0, 0.8666], ["Au", "4i", 0.4845, 0, 0.2667], ["Ga", "2c", 0, 0, 0.5]]}}, "notes_on_the_results": {"notes": ["No lower state came from starting with parallel spins."]}, "run_times": {"relaxation_and_ground_state": ["The learned potential PET-MAD, first guess at the structure, which DFT may not use (8 atoms): 19 s on 4 vCPUs (AMD EPYC).", "r²SCAN single point, 4 runs (8 atoms): from 13 s (64 k-points, spin-polarised) to 24 s (240 k-points, spin-polarised, light settings) on 4 vCPUs (AMD EPYC), summing to 71 s.", "r²SCAN single point (8 atoms, 675 k-points): 12 s on 16 vCPUs (Intel Xeon).", "r²SCAN relaxation, 2 runs (8 atoms): 18 s (288 k-points, 8 steps) and 20 s (675 k-points, 5 steps) on 16 vCPUs (AMD EPYC).", "r²SCAN single point with band energies (8 atoms, 324 k-points, bands at 432 k-points): 11 s on 16 vCPUs (AMD EPYC).", "r²SCAN single point with density of states (8 atoms, 144 k-points, 1,152-point k-mesh for the density of states): 10 s on 16 vCPUs (AMD EPYC).", "r²SCAN+SOC single point with density of states (8 atoms, 144 k-points, 1,152-point k-mesh for the density of states): 43 s on 16 vCPUs (AMD EPYC).", "Together these used 36 vCPU-minutes."]}}